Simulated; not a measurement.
{"series": "Al between the atoms in BP, at each charge, as a scatterer of heat", "what_changes": "the charge", "about": "These values are gathered from the members' own records, and the series may have further members that aren't given here. A pair of members is compared in the methods that have both. The methods disagree on it if two put it in opposite orders, each by more than any stated margin, and it's otherwise too close to tell if one is within that margin. Signs are counted likewise. A percentage is null where the mean size is within the margin. Agreement between methods doesn't show that they're right.", "quantities": [{"quantity": "the thermal resistivity that 1e20 defects per cm³ add at 300 K, in m K/kW", "methods_and_checks": ["Each value is from VASP's force constants in that method, our T-matrix for one defect, and phono3py's Boltzmann equation, with our own sum over the three lowest branches. HSE06 and PBEsol take part of their force constants from r²SCAN, so the three aren't independent. Scattering by free carriers is left out, and for dopants that give them the measured added resistivity is typically four times r²SCAN's. For other impurities r²SCAN's is typically off by a factor of 1.6, either way. Both missed our pass mark of 1.5. Defects nearly always lower the conductivity, so the tally of signs says little here."], "members": [{"member": "a charge of +3", "r²SCAN": 2.24, "HSE06": 2.17, "PBEsol": 2.32}, {"member": "a charge of +2", "note": "It's rough in r²SCAN and HSE06, for a reason that its own record gives.", "r²SCAN": 2.69, "HSE06": 2.61, "PBEsol": 2.76}], "agreement": {"all methods": {"on_each_member's_sign": {"agree": 2, "disagree": 0}, "on_each_pair's_order": {"agree": 1, "disagree": 0}}, "HSE06 against r²SCAN": {"on_each_member's_sign": {"agree": 2, "disagree": 0}, "on_each_pair's_order": {"agree": 1, "disagree": 0}, "mean_difference": -0.075, "mean_absolute_difference_as_percent_of_the_mean_size": 3.0, "mean_absolute_difference_in_changes_between_members_as_percent_of_their_mean_size": 2.2}, "PBEsol against r²SCAN": {"on_each_member's_sign": {"agree": 2, "disagree": 0}, "on_each_pair's_order": {"agree": 1, "disagree": 0}, "mean_difference": 0.075, "mean_absolute_difference_as_percent_of_the_mean_size": 3.0, "mean_absolute_difference_in_changes_between_members_as_percent_of_their_mean_size": 2.2}}}, {"quantity": "the fall in the conductivity, as a mean over directions, at 300 K with 1e20 defects per cm³, in per cent", "methods_and_checks": ["Each value is from VASP's force constants in that method, our T-matrix for one defect, and phono3py's Boltzmann equation, with our own sum over the three lowest branches. HSE06 and PBEsol take part of their force constants from r²SCAN, so the three aren't independent. Scattering by free carriers is left out, and for dopants that give them the measured added resistivity is typically four times r²SCAN's. For other impurities r²SCAN's is typically off by a factor of 1.6, either way. Both missed our pass mark of 1.5. Defects nearly always lower the conductivity, so the tally of signs says little here."], "members": [{"member": "a charge of +3", "r²SCAN": 50.3, "HSE06": 52.7, "PBEsol": 52.4}, {"member": "a charge of +2", "note": "It's rough in r²SCAN and HSE06, for a reason that its own record gives.", "r²SCAN": 54.9, "HSE06": 57.3, "PBEsol": 56.8}], "agreement": {"margin": 1.0, "all methods": {"on_each_member's_sign": {"agree": 2, "disagree": 0}, "on_each_pair's_order": {"agree": 1, "disagree": 0}}, "HSE06 against r²SCAN": {"on_each_member's_sign": {"agree": 2, "disagree": 0}, "on_each_pair's_order": {"agree": 1, "disagree": 0}, "mean_difference": 2.4, "mean_absolute_difference_as_percent_of_the_mean_size": 4.6, "mean_absolute_difference_in_changes_between_members_as_percent_of_their_mean_size": 0.0}, "PBEsol against r²SCAN": {"on_each_member's_sign": {"agree": 2, "disagree": 0}, "on_each_pair's_order": {"agree": 1, "disagree": 0}, "mean_difference": 2.0, "mean_absolute_difference_as_percent_of_the_mean_size": 3.8, "mean_absolute_difference_in_changes_between_members_as_percent_of_their_mean_size": 4.3}}}]}